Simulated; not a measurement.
{"formula": "CsNaOsCl6", "space_group": "C2", "property": "band gap", "method": {"name": "HSE06, without phonons or spin–orbit coupling", "program": "dft", "known_error": "In our one test on a magnet of a 4d or 5d metal HSE06's gap was about 2 eV wider than the measured one, and in 44 magnetic insulators of 3d metals it missed by 0.7 eV on average."}, "notes": ["Whether the gap is direct is judged in the zone of the magnetic cell, which is twice as large as the crystal's primitive cell and folds its bands.", "Spin–orbit coupling, which is left out, may change this gap.", "The remaining notes are on the crystal's structure and ground state.", "The magnetic orders were compared without spin–orbit coupling, which is strong on Os, and can change which is lowest.", "r²SCAN+rVV10 can choose the wrong magnetic order, or give one to a crystal that really has none."], "caution": "The crystal's structure or ground state is in some doubt; see the notes after the results.", "structure": {"cell": {"a": 6.925, "b": 11.151, "c": 7.477, "beta": 91.93}, "sites": [["Cs", "2a", 0, 0, 0], ["Na", "2b", 0, 0.6843, 0.5], ["Os", "2b", 0, 0.3334, 0.5], ["Cl", "4c", 0.1492, 0.4835, 0.6726], ["Cl", "4c", 0.1595, 0.1891, 0.6761], ["Cl", "4c", 0.2433, 0.8281, 0.6993]], "relaxed_in": "r²SCAN+rVV10", "starting_structure": "a calculated one from the Alexandria database"}, "values": {"band_gap_eV": 1.67, "gap_type": "indirect, but nearly direct", "least_direct_gap_eV": 1.68, "band_gap_with_spin_orbit_eV": null}, "ground_state": {"method": "r²SCAN+rVV10", "program": "dft", "energy_above_hull_meV_per_atom": 81, "band_gap_eV": 0.51, "band_gap_with_spin_orbit_eV": 0.48, "magnetic_order": "antiferromagnetic"}, "notes_on_the_results": {"notes": ["HSE06 with spin–orbit coupling isn't set up here for magnets. The change that the coupling makes in r²SCAN+rVV10 would leave a gap of 1.64 eV, but what it does to this partly filled shell there needn't hold in HSE06.", "The remaining notes are on the crystal's structure and ground state.", "The crystal's relaxation began in space group P312 with 9 atoms in the primitive cell, and didn't keep that symmetry.", "By the formula's charges, its Os has four 5d electrons, and in an octahedron spin–orbit coupling usually leaves such an ion with no moment (J = 0). So the real crystal may well have no moments on Os, and no order of them. In our tests K₂OsBr₆ and Ba₂YIrO₆ kept their moments even with the coupling, though both are really non-magnetic (Warzanowski et al., doi:10.1103/PhysRevB.108.125120, 2023; and Hammerath et al., arXiv:1707.06027, 2017)."]}, "run_times": {"this_property": ["HSE06 single point with band energies (18 atoms, 12 k-points, bands at 3 k-points, spin-polarised): 99 s on 16 vCPUs (Intel Xeon)."]}}